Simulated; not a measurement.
{"formula": "Ca2MnFeO5", "space_group": "Pnma", "property": "effective masses", "method": {"name": "r²SCAN+U without spin–orbit coupling or phonons, as the bare bands' conductivity masses, averaged over each edge's carriers at 300 K", "program": "The DFT code and BoltzTraP2 26.3.1"}, "notes": ["A carrier's mass is the harmonic mean over directions.", "The distance to the next band is the least at one k-point, among the states within 0.1 eV of the edge.", "The moments are held in their order, which a real crystal may have lost at 300 K. Another order, even of nearly the same energy, can halve or double a heavy mass.", "Values are capped at 50 mₑ. A heavier mass is only rough, and the interpolation's noise can make it far too light.", "These masses can depend strongly on the U, and with the same U two codes differed by a quarter in one of our tests. Real carriers in such a crystal may hop as small polarons, which are left out.", "Coordinates of k are in the reciprocal axes of the conventional cell.", "The remaining notes are on the crystal's structure and ground state.", "In our tests on oxides, the gap in r²SCAN with a U missed measured ones by 0.5 eV on average, and was about as often too wide as too narrow.", "r²SCAN+U can choose the wrong magnetic order, or give one to a crystal that really has none."], "caution": "Some of these results are doubtful; see the notes after them.", "values": {"electron_mass_mₑ": 0.69, "electron_masses_by_direction_mₑ": {"along c": 0.42, "along a": 0.5, "along b": "over 50"}, "electron_density_of_states_mass_mₑ": 1.8, "effective_density_of_conduction_states_at_300_K_per_cm3": 6.1e+19, "conduction_bottom_at": "Γ", "distance_to_the_next_conduction_band_of_its_spin_eV": 0.0, "hole_mass_mₑ": 6.7, "hole_masses_by_direction_mₑ": {"along c": 4.7, "along a": 6.1, "along b": 15}, "hole_density_of_states_mass_mₑ": 6.2, "effective_density_of_valence_states_at_300_K_per_cm3": 3.8e+20, "valence_top_at": "zone-boundary point k = (0.5, 0, 0)", "distance_to_the_next_valence_band_of_its_spin_eV": 0.0}, "structure": {"cell": {"a": 5.283, "b": 15.433, "c": 5.426}, "sites": [["Ca", "8d", 0.0228, 0.1109, 0.4804], ["Mn", "4a", 0, 0, 0], ["Fe", "4c", 0.0534, 0.25, 0.9404], ["O", "4c", 0.4121, 0.25, 0.8854], ["O", "8d", 0.0288, 0.6425, 0.9319], ["O", "8d", 0.226, 0.5142, 0.2749]], "relaxed_in": "r²SCAN+U (U = 1.7 eV on Mn and 2.5 eV on Fe)", "starting_structure": "a calculated one from the Materials Project"}, "ground_state": {"method": "r²SCAN+U", "program": "dft", "energy_above_hull_meV_per_atom": 6, "magnetic_order": "antiferromagnetic"}, "notes_on_the_results": {"notes": ["Electrons, whose edge lies at Γ: 0.42 mₑ along c, 0.50 along a and 21000 along b, with a harmonic mean of 0.69. Their density-of-states mass, with all bands and valleys, is 1.81 mₑ. Two bands of one spin meet at the edge.", "The gap of these bands, 1.36 eV, is well under HSE06's, 2.79, but HSE06 can overstate the gaps of such compounds, so either may be the nearer."], "on_the_method": {"known_error": "We have no test on magnets or on bands as narrow as its holes', whose masses depend strongly on the functional and the U, and whose real carriers often hop as small polarons."}}, "run_times": {"this_property": ["r²SCAN+U single point with band energies, 7 runs (36 atoms, 100 k-points, spin-polarised): from 40 s (bands at 1 k-point) to 3.4 min (bands at 320 k-points) on 16 vCPUs (AMD EPYC), summing to 14 min.", "BoltzTraP2, band interpolation and Boltzmann transport (36 atoms, 8 bands, 582 irreducible k-points): 14 s on 4 vCPUs (AMD EPYC).", "Together these used 3.7 vCPU-hours."]}}